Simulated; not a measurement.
{"material": "amorphous In₁₄Sn₈Se₇₈", "nominal_atomic_percent": {"In": 14.0, "Se": 78.0, "Sn": 8.0}, "how_its_cells_were_made": "A learned potential (a NEP) cooled 6 melts of about 100 atoms (starting temperature 1200 K) at 0.7 K/ps, under 0.3 GPa, and another, PET-MAD, annealed them. VASP, in r²SCAN+rVV10 without spin, then relaxed each glass's atoms and volume at 0 K. The melts were cooled under a load, which was chosen to bring six trial glasses near their measured densities. So fast a quench leaves more disorder than a real glass has, and the composition may really crystallise or unmix.", "cell": "Number 5 of 6. One cell's values scatter about the glass's.", "atoms_in_the_cell": {"In": 14, "Se": 78, "Sn": 8}, "structure": {"method": "A learned potential's quench, last relaxed in r²SCAN+rVV10 by our DFT code.", "cubic_cell_side_angstrom": 14.27, "positions_angstrom": {"In": [[4.21, 11.15, 2.14], [11.76, 9.68, 4.16], [7.49, 0.68, 6.51], [6.08, 12.52, 8.55], [6.55, 4.26, 5.49], [3.23, 5.85, 6.12], [10.06, 2.98, 5.17], [9.46, 11.84, 7.65], [0.85, 4.35, 8.8], [8.17, 10.31, 2.0], [6.0, 6.55, 0.22], [2.03, 8.06, 13.97], [3.64, 4.91, 2.54], [4.45, 3.4, 11.66]], "Se": [[13.3, 0.5, 13.38], [13.81, 3.98, 1.82], [10.51, 11.7, 2.93], [5.62, 8.9, 1.36], [2.01, 7.56, 7.88], [0.91, 9.03, 6.06], [9.11, 12.85, 5.28], [2.86, 7.11, 3.72], [4.34, 0.95, 2.96], [1.6, 9.71, 1.75], [12.08, 7.07, 4.12], [2.5, 12.13, 7.97], [6.4, 12.67, 11.93], [6.68, 10.4, 12.64], [0.7, 13.73, 2.29], [6.95, 8.91, 10.88], [5.69, 0.79, 1.06], [8.1, 13.59, 13.24], [14.11, 12.65, 12.59], [11.8, 9.62, 12.15], [9.1, 8.82, 9.86], [0.5, 4.72, 6.17], [3.18, 9.66, 12.33], [7.23, 10.34, 7.58], [12.17, 14.25, 9.27], [13.94, 9.07, 11.39], [14.15, 10.84, 4.33], [3.6, 12.35, 14.13], [7.73, 2.05, 4.32], [14.18, 6.68, 13.38], [8.24, 13.99, 8.87], [0.63, 10.61, 9.88], [11.11, 9.66, 6.74], [11.89, 1.09, 2.17], [3.81, 7.8, 10.96], [13.19, 5.61, 9.92], [11.53, 11.99, 9.32], [9.37, 4.75, 8.44], [10.57, 2.84, 7.74], [4.77, 2.8, 0.08], [6.19, 5.21, 11.04], [4.0, 3.57, 4.94], [3.94, 11.98, 9.83], [9.94, 6.35, 6.87], [0.63, 2.45, 10.6], [3.94, 8.58, 8.8], [10.53, 7.78, 11.39], [3.5, 5.84, 14.19], [4.41, 10.19, 4.71], [13.93, 12.45, 6.05], [9.76, 0.44, 1.66], [6.63, 12.38, 2.54], [6.62, 2.96, 7.85], [1.42, 14.17, 8.41], [7.61, 5.37, 12.91], [10.57, 7.78, 1.07], [10.48, 4.07, 0.93], [4.4, 1.08, 10.53], [2.74, 13.45, 3.42], [5.77, 6.77, 6.3], [8.78, 2.61, 0.83], [9.97, 12.59, 12.21], [1.71, 2.99, 2.13], [11.81, 11.33, 0.89], [8.05, 9.04, 4.27], [12.07, 1.54, 4.5], [3.48, 4.76, 8.86], [12.55, 7.44, 8.59], [5.34, 13.46, 6.16], [12.58, 9.22, 1.34], [2.34, 1.38, 6.83], [10.35, 2.82, 11.68], [13.94, 6.25, 1.42], [9.16, 9.19, 14.17], [11.88, 3.66, 13.19], [1.79, 3.79, 12.21], [9.02, 5.4, 4.88], [6.32, 5.5, 2.64]], "Sn": [[13.46, 6.93, 6.21], [5.54, 7.85, 3.88], [6.81, 11.41, 5.12], [11.32, 0.44, 11.67], [2.24, 1.68, 14.01], [13.38, 10.55, 7.75], [1.19, 11.94, 0.43], [4.19, 2.34, 8.34]]}}, "density": {"method": "The volume that VASP's r²SCAN+rVV10 gave after the learned potential's quench.", "known_error": "It was about 4% under the measured density in 32 chalcogenide glasses and films.", "g_per_cm3": 4.98}, "thermal_conductivity": {"method": "Calculated by the harmonic theory of Allen and Feldman, in r²SCAN+rVV10 without spin, by our plane-wave PAW DFT code. That relaxed the cell's atoms again at its volume, to 0.003 eV/Å, and found its force constants by perturbation theory, at 300 eV and Γ. They were interpolated to 4×4×4 wavevectors, with the long-ranged forces of the Born charges. A mode's diffusivity sums its couplings to the others by the heat flux, and we gave that sum's delta function a Gaussian's standard deviation of 0.37 meV, which is four spacings of the lower half of the modes. The modes have Bose–Einstein statistics, and the structure is frozen at every temperature. Anharmonicity, the long free paths of sound waves, any electrons' heat and a film's interfaces are left out.", "known_error": "It usually reads low, and it failed its check on changes. For about 35 chalcogenide glasses and films at room temperature, it gave a median of about 0.75 of the measured value, and 0.6 to 1.15 for eight in ten. Most bulk selenides read about 0.7, as did Ge₂Sb₂Te₅, the best-measured film, while one laboratory's films and two Te-rich glasses mostly read high. It followed the changes among bulk Ge–Ga–Se glasses, but among like tellurides it did worse than assuming none. Other temperatures are unchecked, and many such glasses soften or crystallise below 600 K.", "at_300_k_w_per_m_k": 0.144, "along_x_y_and_z_at_300_k_w_per_m_k": [0.15, 0.143, 0.14], "by_temperature_w_per_m_k": {"100 K": 0.131, "150 K": 0.139, "200 K": 0.142, "250 K": 0.144, "300 K": 0.144, "400 K": 0.145, "500 K": 0.146, "600 K": 0.146}}, "dielectric_response": {"method": "Perturbation theory in r²SCAN+rVV10 by our DFT code, on one shifted k-point, with the ions' part from the harmonic modes at Γ. One soft mode can dominate that part in a cell.", "known_error": "These weren't checked against measurements, and defect levels in a quenched cell's gap can inflate them. In 99 chalcogenide cells the electronic constant was a median 6% above that of a method in VASP, and the static one 9%.", "electronic_dielectric_constant": 8.44, "static_dielectric_constant": 14.0, "mean_born_charges_e": {"In": 2.99, "Se": -0.86, "Sn": 3.16}}, "run_times": ["r²SCAN+rVV10 relaxation, perturbation theory with a field and Allen–Feldman sums in our DFT code (100 atoms): 1,072 s on 16 vCPUs (AMD EPYC)."]}